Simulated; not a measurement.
{"title": "Diffusion of Sb through Nb, by vacancies", "series": ["Guests in Nb, on the host's site", "Sb in elemental metals, on the host's site"], "method": "Plane-wave PAW DFT in our DFT code, in a neutral periodic cell of the ideal crystal, of fixed size, at 0 K, with no zero-point energy or spin–orbit coupling. The learned potential PET-OMat-S 1.0 proposed starting structures, and gives none of the values. r²SCAN relaxed them with quicker settings: a 2×2×2 k-mesh, a smearing of 0.2 eV, coarser grids, larger cores for a host's late metals, and plane waves that fade out around 390 eV. r²SCAN's energies are single points at those structures, on a 5×5×5 mesh (interpolated from a coarser one) with that cutoff at 390 eV and a search for lower electronic and magnetic states, and are extrapolated from a smearing of 0.1 eV to none. PBEsol, RPBE and optB86b-vdW gave single points on the coarse mesh, with spin only where r²SCAN has moments and with those structures stretched to each one's own lattice, and take r²SCAN's correction for the mesh.", "search": "The potential found 3 forms and tried 20 paths between them. r²SCAN then made 4 relaxations, screened the saddles that could matter by single points, and made 3 climbing-image elastic bands, from bent starts. No saddle's vibrations were calculated. The search allows one vacancy, within 5.2 Å of the guest, and at most one host atom on a wrong site, so it leaves out clusters of vacancies. This is diffusion through the perfect lattice, while in a real film grain boundaries are often much faster.", "definitions": "The migration barrier is the highest saddle of the lowest path found on which the guest can travel without end, over the defect's lowest form. The pair has to travel as a whole, so the vacancy must also get round the guest, or leave it and come back. A binding energy is positive where the two attract. The activation energies are the highest saddle over the lone guest on its site, with and without the cost of making the vacancy, and hold at low temperature while few guests are paired. But where a vacancy costs less than the binding energy, most guests on these sites are paired in equilibrium, so the one with equilibrium vacancies counts from the pair, and equals the migration barrier. Clusters aren't allowed for. A guest that prefers another sort of site has to pay that difference too. A removed host atom joins the host. A relaxation volume is by how much the defect would swell a free crystal, and directions are on the conventional cell's three axes.", "known_errors": "Against measurements, the main method's activation energies were 7% off on average (0.23 eV, and at worst 32% too low, for Pt in Pt) for self-diffusion in 9 metals, and 6% off on average (0.22 eV, and at worst 17% too high, for Al in Zr) for 14 solutes in Ni, W, Ti and Zr. Differences between guests in one host were off by 0.28 eV, which is 74% of their mean size, and 10 of the 11 over 0.3 eV had the right sign. That misses our mark for the differences. The barrier wasn't checked apart from the other terms. In tests, a final mesh 1.6 times as dense moved 9 barriers by 0.01 eV on average (0.4% of their size, and 0.03 eV at most), and 21 vacancies' formation energies by 0.03 eV on average (1.4% of their size, and 0.13 eV at most). Cells of twice the size moved 14 barriers by 0.09 eV on average (3.0% of their size, and 0.39 eV at most), and 12 vacancies' formation energies by 0.07 eV on average (2.3% of their size, and 0.29 eV at most). VASP in our DFT code's place moved 7 barriers by 0.01 eV on average (0.3% of their size, and 0.02 eV at most), and 4 vacancies' formation energies by 0.01 eV on average (0.3% of their size, and 0.02 eV at most). The search can miss a lower path or form. Of 53 routes that a test searched again, twice as hard and with other potentials, 4 ended with a saddle or a resting form over 0.1 eV lower, and 2 with one that much higher, by up to 23% of the barrier. Binding energies are less sure in proportion. The denser mesh moved 7 of them by 0.03 eV on average (9% of their size, and 0.06 eV at most), and the larger cells moved 10 by 0.04 eV (10%, and 0.14 eV at most).", "host": {"name": "Nb", "structure": "body-centred cubic", "space_group": "Im-3m (229)", "r²SCAN lattice constants, Å": [3.304, 3.304, 3.304], "r²SCAN bulk modulus, GPa": 175, "supercell": "108 sites, at least 14.02 Å from their images"}, "values": {"migration barrier, eV": {"r²SCAN": 0.79, "PBEsol": 0.83, "RPBE": 0.77, "optB86b-vdW": 0.82}, "vacancy's formation energy, eV": {"r²SCAN": 2.79, "PBEsol": 2.86, "RPBE": 2.61, "optB86b-vdW": 2.8}, "activation energy with equilibrium vacancies, eV": {"r²SCAN": 3.17, "PBEsol": 3.24, "RPBE": 2.97, "optB86b-vdW": 3.18}, "binding energy of the lowest pair, eV": {"r²SCAN": 0.41, "PBEsol": 0.45, "RPBE": 0.41, "optB86b-vdW": 0.45}, "activation energy at a fixed concentration of vacancies, eV": {"r²SCAN": 0.38, "PBEsol": 0.38, "RPBE": 0.36, "optB86b-vdW": 0.38}, "r²SCAN binding energy of a pair 4.67 Å apart, partly with the quicker settings, eV": -0.11, "the path's highest hop that moves the guest": {"in which": "the guest moves 2.6 Å", "its top over the lowest pair, eV": {"r²SCAN": 0.76, "PBEsol": 0.65, "RPBE": 0.59, "optB86b-vdW": 0.63}}, "directions": "That barrier is for travel in all three dimensions.", "agreement": "r²SCAN, PBEsol, RPBE and optB86b-vdW put the migration barrier from 0.77 to 0.83 eV, a spread of 8% of r²SCAN's value."}, "rates": {"about": "Each is log₁₀ of a rate in s⁻¹, as ν exp(−E/kT) with that functional's energy. ν is 2.5 THz, the frequency in a sine-shaped well of the limiting hop's r²SCAN height, length and mass. That leaves out the entropy and the number of equivalent hops, which can add two or more decades, and an error of 0.1 eV is 0.75 decades at 400 °C.", "one pair's passages over the highest saddle": {"100 °C": {"r²SCAN": 1.8, "PBEsol": 1.2, "RPBE": 1.9, "optB86b-vdW": 1.3}, "400 °C": {"r²SCAN": 6.5, "PBEsol": 6.2, "RPBE": 6.6, "optB86b-vdW": 6.2}, "800 °C": {"r²SCAN": 8.7, "PBEsol": 8.5, "RPBE": 8.8, "optB86b-vdW": 8.5}}, "one guest atom's, with equilibrium vacancies": {"100 °C": {"r²SCAN": -30.4, "PBEsol": -31.3, "RPBE": -27.8, "optB86b-vdW": -30.5}, "400 °C": {"r²SCAN": -11.3, "PBEsol": -11.8, "RPBE": -9.9, "optB86b-vdW": -11.4}, "800 °C": {"r²SCAN": -2.5, "PBEsol": -2.8, "RPBE": -1.6, "optB86b-vdW": -2.5}}}, "the lowest form, in r²SCAN": {"form": "The guest is on a site of Nb, 0.13 Å from its centre. Empty site: Nb (2.7 Å from the guest).", "guest's nearest atoms' distances, Å": {"Nb": [2.92, 2.92, 2.92, 2.95, 2.95, 2.95, 3.0, 3.16, 3.16, 3.17, 3.36, 3.36, 3.36]}, "guest's Bader charge, e": -1.07, "guest's Bader volume, Å³": 25.7, "guest's moment, μB": 0.0, "relaxation volume, Å³": -5.7, "atoms around the guest (x y z from it, Å)": "Nb 1.61 -1.83 -1.61; Nb 1.61 1.61 1.83; Nb -1.83 1.61 -1.61; Nb -1.73 1.63 1.73; Nb -1.73 -1.73 -1.63; Nb 1.63 -1.74 1.74; Nb -1.74 -1.73 1.73; Nb -0.01 3.16 0.01; Nb -0.01 -0.01 -3.16; Nb 3.17 -0.02 0.02; Nb -3.36 -0.06 0.06; Nb -0.07 -0.07 3.36; Nb -0.07 -3.36 0.07"}, "the highest saddle, in r²SCAN": {"on a hop in which": "an atom of Nb moves 2.64 Å", "that atom's nearest atoms' distances, Å": {"Nb": [2.73, 2.76, 2.82, 2.83, 2.83, 3.38, 3.49, 3.5, 3.51, 3.52, 3.54], "Sb": [2.9]}, "guest's nearest atoms' distances, Å": {"Nb": [2.89, 2.89, 2.9, 2.9, 2.9, 2.91, 2.97, 2.97, 3.2, 3.21, 3.22, 3.27, 3.28]}, "guest's Bader charge, e": -1.14, "guest's Bader volume, Å³": 24.3, "guest's moment, μB": 0.0, "relaxation volume, Å³": -5.4, "atoms around the guest (x y z from it, Å)": "Nb -1.63 1.68 -1.68; Nb -1.63 -1.70 1.69; Nb 2.63 0.87 -0.85; Nb -1.58 1.73 1.70; Nb -1.58 -1.70 -1.74; Nb 1.85 -1.59 1.58; Nb 1.79 -1.71 -1.64; Nb 1.77 1.65 1.72; Nb -3.20 0.01 -0.01; Nb 0.16 0.01 -3.21; Nb 0.16 3.21 -0.01; Nb 0.09 -0.03 3.27; Nb 0.09 -3.28 0.03"}, "path": {"about": "Energies here are r²SCAN's with the quicker settings, over form A, which is the lowest with the final ones. These hops can be repeated without end, and each round advances the guest by 1.65 Å along [1 0 0] on average.", "forms": {"A": {"energy, eV": 0.0, "form": "The guest is on a site of Nb, 0.13 Å from its centre. Empty site: Nb (2.7 Å from the guest)."}, "B": {"energy, eV": 0.16, "form": "The guest is on a site of Nb, 0.08 Å from its centre. Empty site: Nb (3.4 Å from the guest)."}}, "hops": [{"from": "A", "to": "B", "in which": "an atom of Nb moves 2.64 Å", "top, eV": 0.85}, {"from": "B", "to": "A", "in which": "an atom of Nb moves 2.64 Å", "top, eV": 0.85}, {"from": "A", "to": "A", "in which": "the guest moves 2.6 Å", "top, eV": 0.76}]}, "run_times": ["r²SCAN relaxation of the perfect supercell, in our DFT code (108 atoms): 98 s on 16 vCPUs (AMD EPYC).", "r²SCAN single points at the full cutoff, on the fine mesh with a search for lower electronic states, and on the coarse mesh, in our DFT code, 2 runs (107 to 108 atoms): 810 to 901 s each on 16 vCPUs (AMD EPYC).", "single points in PBEsol, RPBE, optB86b-vdW, in our DFT code, 2 runs (107 to 108 atoms): 170 to 197 s each on 8 vCPUs (AMD EPYC).", "relaxations of a reference crystal or molecule in each functional, in our DFT code, 4 runs (1 to 6 atoms): 5 to 56 s each on 8 vCPUs (AMD EPYC).", "a search for forms and paths with the learned potential PET-OMat-S 1.0, which only proposes structures (107 atoms): 186 s on 8 vCPUs (AMD EPYC).", "a stretch of the search for the lowest path, which is many r²SCAN relaxations and elastic bands, in our DFT code (107 atoms): 62 s on one H100.", "r²SCAN single points at the full cutoff, on the fine mesh with a search for lower electronic states, and on the coarse mesh, in our DFT code, 5 runs (107 to 108 atoms): 34 to 38 s each on one H100.", "single points in PBEsol, RPBE, optB86b-vdW, in our DFT code, 2 runs (107 to 108 atoms): 10 to 26 s each on one H100.", "a search for single sites' forms with the learned potential PET-OMat-S 1.0, which only proposes structures, 2 runs (107 to 108 atoms): 50 to 119 s each on 4 vCPUs (AMD EPYC).", "r²SCAN relaxations of one site, in our DFT code, 2 runs (107 to 108 atoms): 88 to 143 s each on 8 vCPUs (AMD EPYC, AMD EPYC 9755)."]}